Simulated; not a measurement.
{"material": "β-AlGaO₃/β-Al₀.₂₅In₀.₂₅Ga₁.₅O₃ on β-Ga₂O₃(−201)", "family": "junctions of β-Ga₂O₃'s alloys", "design": {"substrate": "beta-Ga2O3", "face": "-201", "first": "beta-AlGaO3", "second": "beta-Al0.25In0.25Ga1.5O3"}, "junction": "β-AlGaO₃/β-Al₀.₂₅In₀.₂₅Ga₁.₅O₃ on β-Ga₂O₃(−201)", "structure": "β-gallia", "substrate": "β-Ga₂O₃", "face": "(−201)", "method": {"program": "dft", "version": "0.2.0 for most permittivities and relaxations of superlattices", "settings": "PAW at 520 eV. Each layer is relaxed in r²SCAN as a strained bulk crystal. Its band edges are those of a dielectric-dependent hybrid, which is PBE0 with its share of exact exchange set once to the inverse of the layer's electronic permittivity in r²SCAN. r²SCAN adds the shifts from a finer k-mesh and from spin–orbit coupling. The potentials at the atoms of an r²SCAN superlattice line up the two layers, whose middles are held while the interfaces relax, and the barriers are the mean of its two interfaces'."}, "check_against_measurements": {"summary": "The barrier for electrons was compared with 10 measured junctions of β-(Al,Ga)₂O₃ on β-Ga₂O₃ (Bhuiyan et al., 2020, 2021 and 2023; Wakabayashi et al., 2018), each a valence offset from photoemission plus measured gaps, with up to 52% Al, which was rounded to eighths. Its mean error was 0.07 eV in a value and 0.12 eV in a change between two junctions, but nine of the ten come from one laboratory and are uncertain by 0.15 to 0.2 eV, and four are on (100), which isn't offered here since its calculated value depends by up to 0.2 eV on where the alloy's cell is cut. The barrier for holes, on which the type of alignment rests, failed its check, and the face's effect, alloys with In or more Al, other substrates and the gaps are unchecked.", "properties": {"barrier for electrons": {"bar": "met", "least_change_taken_as_resolved": "0.2 eV"}}, "failed": {"barrier for holes": "an error in a change of 0.133 eV, against a bar of 0.06 and 0.125 for predicting no change"}}, "warnings": "An alloy is one small ordered cell, the interfaces are undoped, and the atoms don't vibrate. Whether a layer could be grown, or would relax its strain, separate or take another structure, is untested.", "definitions": "The barrier for electrons is the second layer's conduction edge less the first's, and that for holes is the first's valence edge less the second's. Of the four methods, the last is the result, and the only one that the check against measurements speaks of. The substrate only sets the lattice in the plane. Strain is positive under tension, against a lattice that in an alloy is interpolated linearly between calculated ones.", "barriers_from_the_first_layer_into_the_second_eV": {"r²SCAN": {"electrons": -0.624, "holes": -0.105}, "HSE06": {"electrons": -0.599, "holes": -0.129}, "dielectric-dependent hybrid": {"electrons": -0.7, "holes": -0.303}, "that hybrid with spin–orbit coupling": {"electrons": -0.7, "holes": -0.303}}, "calculated_alignment": "straddling (type I)", "layers": [{"material": "β-AlGaO₃", "is_an_ordered_model_of_an_alloy": true, "strains_along_the_cell_vectors_in_the_plane_percent": [1.9, 2.19], "principal_strains_in_the_plane_percent": [1.9, 2.19], "strain_along_the_growth_percent": -1.43, "mean_bonds_A": {"Al–O": 1.955, "Ga–O in tetrahedra": 1.854}, "electronic_permittivity_r2scan": 3.38, "share_of_exact_exchange": 0.296, "orbitals_of_the_edges_r2scan": {"valence": {"O 2p": 0.984, "Ga 3d": 0.009}, "conduction": {"O 2s": 0.307, "O 2p": 0.055, "Al 3s": 0.213, "Ga 4s": 0.422}}, "gap_eV": {"r²SCAN": 3.721, "HSE06": 4.841, "dielectric-dependent hybrid": 6.053, "that hybrid with spin–orbit coupling": 6.054}, "structure_before_relaxing_A": {"symbols": ["O", "O", "O", "O", "O", "O", "O", "O", "O", "O", "O", "O", "Al", "Al", "Al", "Al", "Ga", "Ga", "Ga", "Ga"], "cell": [[14.736743, 0.0, 0.0], [0.0, 3.039, 0.0], [3.330335, 0.0, 4.558076]], "positions": [[3.272139, 0.0, 0.989102], [10.640511, 1.5195, 0.989102], [13.037854, 0.0, 1.002777], [5.669483, 1.5195, 1.002777], [8.191964, 0.0, 1.20789], [15.560335, 1.5195, 1.20789], [9.875115, 0.0, 3.350186], [2.506743, 1.5195, 3.350186], [5.029224, 0.0, 3.555299], [12.397596, 1.5195, 3.555299], [14.794939, 0.0, 3.568973], [7.426567, 1.5195, 3.568973], [5.030475, 0.0, 0.027348], [12.398847, 1.5195, 0.027348], [13.036604, 0.0, 4.530727], [5.668232, 1.5195, 4.530727], [14.692616, 0.0, 1.754859], [7.324244, 1.5195, 1.754859], [3.374463, 0.0, 2.803217], [10.742835, 1.5195, 2.803217]]}, "structure_after_relaxing_A": {"symbols": ["O", "O", "O", "O", "O", "O", "O", "O", "O", "O", "O", "O", "Al", "Al", "Al", "Al", "Ga", "Ga", "Ga", "Ga"], "cell": [[14.736743, 0.0, 0.0], [0.0, 3.039, 0.0], [3.449676, 0.0, 4.547527]], "positions": [[3.325463, -0.0, 0.968839], [10.693835, 1.5195, 0.968839], [13.058429, -0.0, 0.946653], [5.690057, 1.5195, 0.946653], [8.270512, -0.0, 1.162664], [15.638884, 1.5195, 1.162664], [9.915907, -0.0, 3.384862], [2.547535, 1.5195, 3.384862], [5.12799, -0.0, 3.600874], [12.496362, 1.5195, 3.600874], [14.860956, -0.0, 3.578687], [7.492584, 1.5195, 3.578687], [5.008453, -0.0, 0.016292], [12.376825, 1.5195, 0.016292], [13.177966, -0.0, 4.531235], [5.809594, 1.5195, 4.531235], [14.737211, -0.0, 1.708095], [7.368839, 1.5195, 1.708095], [3.449208, -0.0, 2.839431], [10.81758, 1.5195, 2.839431]]}}, {"material": "β-Al₀.₂₅In₀.₂₅Ga₁.₅O₃", "is_an_ordered_model_of_an_alloy": true, "strains_along_the_cell_vectors_in_the_plane_percent": [-1.28, -1.01], "principal_strains_in_the_plane_percent": [-1.28, -1.01], "strain_along_the_growth_percent": 1.0, "mean_bonds_A": {"In–O": 2.131, "Al–O": 1.944, "Ga–O": 2.0, "Ga–O in tetrahedra": 1.842}, "electronic_permittivity_r2scan": 3.69, "share_of_exact_exchange": 0.271, "orbitals_of_the_edges_r2scan": {"valence": {"O 2p": 0.982, "Ga 4p": 0.007, "Ga 3d": 0.006}, "conduction": {"O 2s": 0.305, "O 2p": 0.037, "In 5s": 0.121, "Al 3s": 0.037, "Ga 4s": 0.483, "Ga 4p": 0.015}}, "gap_eV": {"r²SCAN": 2.991, "HSE06": 4.112, "dielectric-dependent hybrid": 5.05, "that hybrid with spin–orbit coupling": 5.051}, "structure_before_relaxing_A": {"symbols": ["O", "O", "O", "O", "O", "O", "O", "O", "O", "O", "O", "O", "In", "Al", "Ga", "Ga", "Ga", "Ga", "Ga", "Ga"], "cell": [[14.736743, 0.0, 0.0], [0.0, 3.039, 0.0], [3.472032, 0.0, 4.743483]], "positions": [[3.302887, 0.0, 1.029336], [10.671259, 1.5195, 1.029336], [13.069028, 0.0, 1.043566], [5.700656, 1.5195, 1.043566], [8.229513, 0.0, 1.257023], [15.597885, 1.5195, 1.257023], [9.979262, 0.0, 3.48646], [2.61089, 1.5195, 3.48646], [5.139747, 0.0, 3.699917], [12.508119, 1.5195, 3.699917], [14.905888, 0.0, 3.714148], [7.537516, 1.5195, 3.714148], [5.031325, 0.0, 0.028461], [12.399697, 1.5195, 0.028461], [13.17745, 0.0, 4.715023], [5.809078, 1.5195, 4.715023], [14.747169, 0.0, 1.826241], [7.378797, 1.5195, 1.826241], [3.461606, 0.0, 2.917242], [10.829978, 1.5195, 2.917242]]}, "structure_after_relaxing_A": {"symbols": ["O", "O", "O", "O", "O", "O", "O", "O", "O", "O", "O", "O", "In", "Al", "Ga", "Ga", "Ga", "Ga", "Ga", "Ga"], "cell": [[14.736743, 0.0, 0.0], [0.0, 3.039, 0.0], [3.438951, 0.0, 4.758218]], "positions": [[3.142966, 0.0, 1.082797], [10.761556, 1.5195, 0.967357], [13.022119, 0.0, 0.982938], [5.770887, 1.5195, 1.218774], [8.31709, 0.0, 1.245027], [15.487959, 1.5195, 1.294077], [10.131412, 0.0, 3.400973], [2.50077, 1.5195, 3.550565], [4.975106, 0.0, 3.77176], [12.589579, 1.5195, 3.683745], [14.933724, 0.0, 3.734277], [7.403017, 1.5195, 3.688176], [5.056869, 0.0, 0.00844], [12.40517, 1.5195, -0.012486], [13.216237, 0.0, 4.727963], [5.628501, 1.5195, 4.768727], [14.64054, 0.0, 1.871549], [7.462175, 1.5195, 1.839308], [3.332753, 0.0, 2.942652], [10.978513, 1.5195, 2.815558]]}}], "superlattice": {"thicknesses_A": {"β-Al₀.₂₅In₀.₂₅Ga₁.₅O₃": 14.3, "β-AlGaO₃": 13.6}, "atoms_held": [1, 4, 7, 10, 13, 16, 19, 22, 25, 28, 31, 34, 37, 40, 43, 46, 49, 52, 55, 58, 61, 64, 67, 70, 73, 76, 79, 82, 85, 88, 91, 94, 97, 100, 103, 106, 109, 112, 115, 118], "structure_before_relaxing_A": {"symbols": ["O", "O", "O", "O", "O", "O", "O", "O", "O", "O", "O", "O", "O", "O", "O", "O", "O", "O", "O", "O", "O", "O", "O", "O", "O", "O", "O", "O", "O", "O", "O", "O", "O", "O", "O", "O", "In", "In", "In", "Al", "Al", "Al", "Ga", "Ga", "Ga", "Ga", "Ga", "Ga", "Ga", "Ga", "Ga", "Ga", "Ga", "Ga", "Ga", "Ga", "Ga", "Ga", "Ga", "Ga", "O", "O", "O", "O", "O", "O", "O", "O", "O", "O", "O", "O", "O", "O", "O", "O", "O", "O", "O", "O", "O", "O", "O", "O", "O", "O", "O", "O", "O", "O", "O", "O", "O", "O", "O", "O", "Al", "Al", "Al", "Al", "Al", "Al", "Al", "Al", "Al", "Al", "Al", "Al", "Ga", "Ga", "Ga", "Ga", "Ga", "Ga", "Ga", "Ga", "Ga", "Ga", "Ga", "Ga"], "cell": [[14.736743, 0.0, 0.0], [0.0, 3.039, 0.0], [5.929138, 0.0, 27.917235]], "positions": [[3.142966, 0.0, 1.082797], [6.581917, 0.0, 5.841015], [10.020868, 0.0, 10.599233], [10.761556, 1.5195, 0.967357], [14.200507, 1.5195, 5.725575], [2.902715, 1.5195, 10.483793], [13.022119, 0.0, 0.982938], [1.724327, 0.0, 5.741156], [5.163278, 0.0, 10.499374], [5.770887, 1.5195, 1.218774], [9.209838, 1.5195, 5.976992], [12.648789, 1.5195, 10.73521], [8.31709, 0.0, 1.245027], [11.756041, 0.0, 6.003245], [15.194992, 0.0, 10.761463], [0.751216, 1.5195, 1.294077], [4.190167, 1.5195, 6.052295], [7.629118, 1.5195, 10.810513], [10.131412, 0.0, 3.400973], [13.570363, 0.0, 8.159191], [17.009314, 0.0, 12.917409], [2.50077, 1.5195, 3.550565], [5.939721, 1.5195, 8.308783], [9.378672, 1.5195, 13.067001], [4.975106, 0.0, 3.77176], [8.414057, 0.0, 8.529978], [11.853008, 0.0, 13.288196], [12.589579, 1.5195, 3.683745], [16.02853, 1.5195, 8.441963], [4.730738, 1.5195, 13.200181], [14.933724, 0.0, 3.734277], [3.635932, 0.0, 8.492495], [7.074883, 0.0, 13.250713], [7.403017, 1.5195, 3.688176], [10.841968, 1.5195, 8.446394], [14.280919, 1.5195, 13.204612], [5.056869, 0.0, 0.00844], [8.49582, 0.0, 4.766658], [11.934771, 0.0, 9.524876], [18.334308, 1.5195, 27.904749], [1.107378, 1.5195, 4.745732], [4.546329, 1.5195, 9.50395], [13.216237, 0.0, 4.727963], [16.655188, 0.0, 9.486181], [5.357396, 0.0, 14.244399], [5.628501, 1.5195, 4.768727], [9.067452, 1.5195, 9.526945], [12.506403, 1.5195, 14.285163], [14.64054, 0.0, 1.871549], [3.342748, 0.0, 6.629767], [6.781699, 0.0, 11.387985], [7.462175, 1.5195, 1.839308], [10.901126, 1.5195, 6.597526], [14.340077, 1.5195, 11.355744], [3.332753, 0.0, 2.942652], [6.771704, 0.0, 7.70087], [10.210655, 0.0, 12.459088], [10.978513, 1.5195, 2.815558], [14.417464, 1.5195, 7.573776], [3.119672, 1.5195, 12.331994], [13.642316, 0.0, 15.243493], [17.091992, 0.0, 19.79102], [5.804925, 0.0, 24.338547], [6.273945, 1.5195, 15.243493], [9.723621, 1.5195, 19.79102], [13.173297, 1.5195, 24.338547], [8.638539, 0.0, 15.221307], [12.088215, 0.0, 19.768834], [15.537891, 0.0, 24.316361], [16.00691, 1.5195, 15.221307], [4.719843, 1.5195, 19.768834], [8.169519, 1.5195, 24.316361], [3.850622, 0.0, 15.437318], [7.300298, 0.0, 19.984845], [10.749974, 0.0, 24.532372], [11.218994, 1.5195, 15.437318], [14.66867, 1.5195, 19.984845], [18.118346, 1.5195, 24.532372], [5.496017, 0.0, 17.659516], [8.945693, 0.0, 22.207043], [12.395369, 0.0, 26.75457], [12.864388, 1.5195, 17.659516], [16.314064, 1.5195, 22.207043], [19.76374, 1.5195, 26.75457], [15.444843, 0.0, 17.875528], [18.894519, 0.0, 22.423055], [7.607452, 0.0, 26.970582], [8.076472, 1.5195, 17.875528], [11.526148, 1.5195, 22.423055], [14.975824, 1.5195, 26.970582], [10.441066, 0.0, 17.853341], [13.890742, 0.0, 22.400868], [17.340418, 0.0, 26.948395], [17.809437, 1.5195, 17.853341], [6.52237, 1.5195, 22.400868], [9.972046, 1.5195, 26.948395], [15.325306, 0.0, 14.290946], [4.038239, 0.0, 18.838473], [7.487915, 0.0, 23.386], [7.956935, 1.5195, 14.290946], [11.406611, 1.5195, 18.838473], [14.856287, 1.5195, 23.386], [8.758076, 0.0, 18.805889], [12.207752, 0.0, 23.353416], [15.657428, 0.0, 27.900943], [16.126447, 1.5195, 18.805889], [19.576123, 1.5195, 23.353416], [8.289056, 1.5195, 27.900943], [10.317321, 0.0, 15.982749], [13.766997, 0.0, 20.530276], [17.216673, 0.0, 25.077803], [17.685692, 1.5195, 15.982749], [6.398625, 1.5195, 20.530276], [9.848301, 1.5195, 25.077803], [13.766061, 0.0, 17.114085], [17.215737, 0.0, 21.661612], [5.92867, 0.0, 26.209139], [6.39769, 1.5195, 17.114085], [9.847366, 1.5195, 21.661612], [13.297042, 1.5195, 26.209139]]}, "structure_after_relaxing_A": {"symbols": ["O", "O", "O", "O", "O", "O", "O", "O", "O", "O", "O", "O", "O", "O", "O", "O", "O", "O", "O", "O", "O", "O", "O", "O", "O", "O", "O", "O", "O", "O", "O", "O", "O", "O", "O", "O", "In", "In", "In", "Al", "Al", "Al", "Ga", "Ga", "Ga", "Ga", "Ga", "Ga", "Ga", "Ga", "Ga", "Ga", "Ga", "Ga", "Ga", "Ga", "Ga", "Ga", "Ga", "Ga", "O", "O", "O", "O", "O", "O", "O", "O", "O", "O", "O", "O", "O", "O", "O", "O", "O", "O", "O", "O", "O", "O", "O", "O", "O", "O", "O", "O", "O", "O", "O", "O", "O", "O", "O", "O", "Al", "Al", "Al", "Al", "Al", "Al", "Al", "Al", "Al", "Al", "Al", "Al", "Ga", "Ga", "Ga", "Ga", "Ga", "Ga", "Ga", "Ga", "Ga", "Ga", "Ga", "Ga"], "cell": [[14.736743, 0.0, 0.0], [0.0, 3.039, 0.0], [5.929138, 0.0, 27.917235]], "positions": [[3.110977, 0.0, 1.111909], [6.581917, 0.0, 5.841015], [10.030411, 0.0, 10.596777], [10.754453, 1.5195, 0.99246], [14.200507, 1.5195, 5.725575], [2.885279, 1.5195, 10.528324], [13.046203, 0.0, 1.018722], [1.724327, 0.0, 5.741156], [5.170081, 0.0, 10.480311], [5.792108, 1.5195, 1.229402], [9.209838, 1.5195, 5.976992], [12.67438, 1.5195, 10.746955], [8.386382, 0.0, 1.251919], [11.756041, 0.0, 6.003245], [15.187994, 0.0, 10.735378], [0.799121, 1.5195, 1.279394], [4.190167, 1.5195, 6.052295], [7.636431, 1.5195, 10.811385], [10.145711, 0.0, 3.42509], [13.570363, 0.0, 8.159191], [16.799693, 0.0, 12.996953], [2.502944, 1.5195, 3.561947], [5.939721, 1.5195, 8.308783], [9.388838, 1.5195, 13.052188], [4.982422, 0.0, 3.776221], [8.414057, 0.0, 8.529978], [11.931034, 0.0, 13.219658], [12.601862, 1.5195, 3.689289], [16.02853, 1.5195, 8.441963], [4.614044, 1.5195, 13.183214], [14.944332, 0.0, 3.732545], [3.635932, 0.0, 8.492495], [7.022243, 0.0, 13.232478], [7.413516, 1.5195, 3.678056], [10.841968, 1.5195, 8.446394], [14.448979, 1.5195, 13.233097], [5.022421, 0.0, 0.047383], [8.49582, 0.0, 4.766658], [11.946726, 0.0, 9.535877], [18.339009, 1.5195, 27.961172], [1.107378, 1.5195, 4.745732], [4.544152, 1.5195, 9.52318], [13.218624, 0.0, 4.73411], [16.655188, 0.0, 9.486181], [5.289708, 0.0, 14.206965], [5.6364, 1.5195, 4.773721], [9.067452, 1.5195, 9.526945], [12.645717, 1.5195, 14.185608], [14.685209, 0.0, 1.873649], [3.342748, 0.0, 6.629767], [6.778176, 0.0, 11.365235], [7.500524, 1.5195, 1.824535], [10.901126, 1.5195, 6.597526], [14.370786, 1.5195, 11.37574], [3.337124, 0.0, 2.967922], [6.771704, 0.0, 7.70087], [10.240329, 0.0, 12.455365], [10.984441, 1.5195, 2.8411], [14.417464, 1.5195, 7.573776], [2.945026, 1.5195, 12.406188], [13.683728, 0.0, 15.206437], [17.091992, 0.0, 19.79102], [5.794399, 0.0, 24.339782], [6.295668, 1.5195, 15.227002], [9.723621, 1.5195, 19.79102], [13.189184, 1.5195, 24.300467], [8.618954, 0.0, 15.182853], [12.088215, 0.0, 19.768834], [15.529446, 0.0, 24.333728], [16.02414, 1.5195, 15.16654], [4.719843, 1.5195, 19.768834], [8.147482, 1.5195, 24.30533], [3.804185, 0.0, 15.437951], [7.300298, 0.0, 19.984845], [10.7551, 0.0, 24.567305], [11.168453, 1.5195, 15.453132], [14.66867, 1.5195, 19.984845], [18.109224, 1.5195, 24.530423], [5.492715, 0.0, 17.648766], [8.945693, 0.0, 22.207043], [12.627026, 0.0, 26.685418], [12.866492, 1.5195, 17.646498], [16.314064, 1.5195, 22.207043], [19.739006, 1.5195, 26.761966], [15.440683, 0.0, 17.864208], [18.894519, 0.0, 22.423055], [7.502398, 0.0, 27.054428], [8.072339, 1.5195, 17.872233], [11.526148, 1.5195, 22.423055], [15.099339, 1.5195, 27.001701], [10.433125, 0.0, 17.856608], [13.890742, 0.0, 22.400868], [17.394625, 0.0, 26.968764], [17.803811, 1.5195, 17.856027], [6.52237, 1.5195, 22.400868], [9.782948, 1.5195, 26.92509], [15.360603, 0.0, 14.230995], [4.038239, 0.0, 18.838473], [7.47376, 0.0, 23.375444], [7.955357, 1.5195, 14.236692], [11.406611, 1.5195, 18.838473], [14.857242, 1.5195, 23.362761], [8.757155, 0.0, 18.801205], [12.207752, 0.0, 23.353416], [15.74114, 0.0, 27.946741], [16.120039, 1.5195, 18.79846], [19.576123, 1.5195, 23.353416], [8.140282, 1.5195, 27.996437], [10.274716, 0.0, 15.98069], [13.766997, 0.0, 20.530276], [17.217459, 0.0, 25.101284], [17.660827, 1.5195, 15.987397], [6.398625, 1.5195, 20.530276], [9.815122, 1.5195, 25.06045], [13.762264, 0.0, 17.079993], [17.215737, 0.0, 21.661612], [5.884917, 0.0, 26.213382], [6.397252, 1.5195, 17.095383], [9.847366, 1.5195, 21.661612], [13.488804, 1.5195, 26.139596]]}}, "run_times": ["r²SCAN relaxation of a strained layer in the DFT code (20 atoms): 27 s on 16 vCPUs (AMD EPYC).", "r²SCAN bands and permittivity of a strained layer in the DFT code (20 atoms): 119 s on 16 vCPUs (AMD EPYC).", "r²SCAN, HSE06, dielectric-dependent hybrid and spin–orbit levels of a strained layer in the DFT code (20 atoms): 31 s on 16 vCPUs (AMD EPYC).", "r²SCAN relaxation of a strained layer in the DFT code (20 atoms): 108 s on 16 vCPUs (Intel Xeon).", "r²SCAN bands and permittivity of a strained layer in the DFT code (20 atoms): 97 s on 16 vCPUs (Intel Xeon).", "r²SCAN, HSE06, dielectric-dependent hybrid and spin–orbit levels of a strained layer in the DFT code (20 atoms): 80 s on 16 vCPUs (Intel Xeon).", "r²SCAN relaxation of the superlattice (120 atoms): 65 s on 16 vCPUs (AMD EPYC)."]}